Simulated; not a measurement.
{"formula": "Cu2(PO4)F", "space_group": "C2/c", "property": "surface energy and band edges", "of": {"face": "(1 0 -1)", "termination": "O, with CuO at 0.41 Å beneath it as cut"}, "method": {"name": "r²SCAN on a slab", "program": "dft", "known_error": "Magnets with a gap are untested, and on ten faces of other crystals ionisation energies were on average 0.8 eV too low in r²SCAN and 0.4 eV off in HSE06, and up to 1.7 and 1.1 too low."}, "notes": ["The slab was started in the crystal's magnetic order, and no other was tried at the face.", "The band edges are the crystal's own, and leave out the face's states in the gap.", "The moments are sizes, for each element's outermost atoms, however deep those lie. Each is within a sphere whose radius is about 0.4 of its atom's shortest bond, so a change in that bond at the face changes the value by that alone.", "The cut breaks 11.0 Cu–O (2.02 to 2.32 Å) and 5.5 Cu–F (1.96 Å) bonds per nm², for the two new faces together.", "The slab's atoms weren't shaken in DFT, so any distortion that orders the orbitals at the face may have been missed. In our tests with a U on six faces whose ions have a choice of orbitals, shaking lowered two surface energies, by 12 and 23%.", "The slab is bare and stoichiometric. A learned potential (PET-OMat) chose its cut and starting positions, from which r²SCAN relaxed it, with its middle held. A reconstruction may have been missed.", "The remaining notes are on the crystal's structure and ground state.", "r²SCAN can choose the wrong magnetic order, or give one to a crystal that really has none."], "caution": "The crystal's structure or ground state is in some doubt; see the notes after the results.", "structure": {"cell": {"a": 12.71, "b": 6.179, "c": 10.051, "beta": 119.2}, "sites": [["Cu", "8f", 0.0618, 0.2422, 0.0026], ["Cu", "8f", 0.1524, 0.3832, 0.3489], ["P", "8f", 0.1717, 0.1082, 0.8013], ["O", "8f", 0.0769, 0.0738, 0.6349], ["O", "8f", 0.137, 0.3046, 0.8679], ["O", "8f", 0.1824, 0.0853, 0.402], ["O", "8f", 0.2041, 0.3466, 0.1889], ["F", "8f", 0.0256, 0.3794, 0.4042]], "relaxed_in": "r²SCAN", "starting_structure": "a measured one from the Crystallography Open Database", "slab": {"atoms": 320, "thickness_A": 23.7, "surface_cell": {"a": 11.74, "b": 12.36, "gamma": 90.0}}}, "values": {"surface_energy_J_per_m2": 0.58, "ionisation_energy_eV": 7.07, "electron_affinity_eV": 5.91, "gap_at_face_eV": 0.94, "empty_surface_states_below_conduction_bottom_eV": 0.21, "tensile_surface_stress_averaged_over_directions_N_per_m": 2.2, "outer_atoms_move_out_from_slab_middle_A": {"O": -0.03}, "moment_within_spheres_of_topmost_atoms_μB": {"Cu": 0.64}, "their_moment_within_spheres_in_the_crystal_μB": {"Cu": 0.71}}, "ground_state": {"method": "r²SCAN", "program": "dft", "energy_above_hull_meV_per_atom": 0, "magnetic_order": "antiferromagnetic"}, "notes_on_the_results": {"notes": ["HSE06 wasn't run on this slab, and so gives no band edges, but it gives the crystal a gap of 3.96 eV.", "Another cut of this face gives 0.64 J/m².", "The remaining notes are on the crystal's structure and ground state.", "Without a U, the gap in r²SCAN of a compound with moments on an open d shell can be several times too narrow."]}, "run_times": {"this_property": ["The learned potential PET-OMat, first guess at the structure, which DFT may not use (64 atoms): 16 s on 4 vCPUs (AMD EPYC).", "The learned potential PET-OMat, screening and relaxations of candidate slabs, 6 runs: from 7 s (at most 96 atoms) to 20 min (at most 200 atoms, 9 faces) on 16 vCPUs, summing to 33 min.", "r²SCAN relaxation in a fixed cell, 8 runs (spin-polarised, cell with vacuum): from 2.3 min (128 atoms, 6 k-points, 7 steps) to 10 min (192 atoms, 6 k-points, 7 steps) on 16 vCPUs (AMD EPYC), summing to 42 min.", "r²SCAN relaxation in a fixed cell, 2 runs (320 atoms, 4 k-points, spin-polarised, cell with vacuum): 6.2 min (6 steps) and 8.1 min (7 steps) on 32 vCPUs (AMD EPYC).", "r²SCAN single point, 19 runs (spin-polarised): from 40 s (64 atoms, 24 k-points) to 13 min (320 atoms, 9 k-points, cell with vacuum) on 16 vCPUs (AMD EPYC), summing to 93 min.", "r²SCAN single point (192 atoms, 30 k-points, spin-polarised, cell with vacuum): 19 min on 32 vCPUs (Intel Xeon).", "r²SCAN single point with band energies, 6 runs (spin-polarised): from 27 s (64 atoms, 12 k-points, bands at 1 k-point) to 31 min (320 atoms, 9 k-points, bands at 14 k-points, cell with vacuum) on 16 vCPUs (AMD EPYC), summing to 93 min.", "HSE06 single point with band energies (64 atoms, 8 k-points, bands at 4 k-points, spin-polarised): 2.3 min on 32 vCPUs (AMD EPYC).", "HSE06 single point, 3 runs (128 atoms, spin-polarised, cell with vacuum): from 18 min (4 k-points) to 24 min (6 k-points) on 16 vCPUs (AMD EPYC), summing to 66 min.", "Together these used 106 vCPU-hours.", "These runs were for 5 cuts of its faces together."]}}